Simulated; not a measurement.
{"formula": "Hf2Pd2GaSb", "space_group": "I-42d", "property": "dielectric response", "method": {"name": "r²SCAN perturbation theory, at 0 K", "program": "dft"}, "notes": ["In our tests on crystals that have gaps under 1.5 eV and no Pb or Bi, the electronic permittivity was up to 40% off.", "The indices and the reflectance, at normal incidence, hold well below the gap and above the vibrations, and the polarisability is by Clausius and Mossotti's relation. A single permittivity is a mean over directions, and the single index and the reflectance follow from the mean electronic permittivity. The principal indices are listed lowest first, and the birefringence is their spread.", "Tensors have x along a and y in the plane of a and b, and a Born tensor is that of the atom at its site's listed position, with a row for each direction of the field.", "The listed frequencies are harmonic, at Γ and transverse, with each degenerate set given once. Stability away from Γ wasn't calculated.", "The static permittivity is for a cell that keeps its shape, so it leaves out any part from a piezoelectric strain.", "The values leave out spin–orbit coupling.", "The remaining notes are on the crystal's structure and ground state.", "In an intermetallic compound, boride, carbide or silicide of a transition metal, the gap in r²SCAN can be too wide as well as too narrow."], "caution": "Some of these results are doubtful; see the notes after them.", "structure": {"cell": {"a": 6.235, "c": 12.431}, "sites": [["Hf", "8c", 0, 0, 0.2435], ["Pd", "8d", 0.2469, 0.25, 0.125], ["Ga", "4a", 0, 0, 0], ["Sb", "4b", 0, 0, 0.5]], "relaxed_in": "r²SCAN", "starting_structure": "a calculated one from the Open Quantum Materials Database"}, "values": {"static_permittivity": 21.9, "electronic_permittivity": 18.0, "ionic_permittivity": 3.95, "refractive_index": 4.24, "principal_refractive_indices": [4.238, 4.238, 4.252], "birefringence": 0.014, "reflectance_below_the_gap": 0.383, "electronic_polarisability_Å3_per_formula_unit": 24.5, "static_permittivity_tensor": [[21.8, 0, 0], [0, 21.8, 0], [0, 0, 22.2]], "electronic_permittivity_tensor": [[18.0, 0, 0], [0, 18.0, 0], [0, 0, 18.1]], "born_charges_e": [{"site": "Hf", "mean": 2.75, "tensor": [[2.99, 0.37, 0], [0.35, 2.53, 0], [0, 0, 2.74]]}, {"site": "Pd", "mean": -3.42, "tensor": [[-3.42, 0, 0], [0, -3.41, -0.18], [0, -0.59, -3.44]]}, {"site": "Ga", "mean": 0.76, "tensor": [[0.81, 0.08, 0], [-0.08, 0.81, 0], [0, 0, 0.67]]}, {"site": "Sb", "mean": 0.57, "tensor": [[0.5, -0.11, 0], [0.11, 0.5, 0], [0, 0, 0.72]]}], "infrared_active_frequencies_cm-1": [95, 99, 112, 126, 127, 129, 157, 157, 181, 185, 186, 195, 205, 211], "permittivity_that_each_adds": [0.04, 0.04, 0.0, 0.03, 0.0, 0.03, 0.37, 0.51, 0.14, 0.54, 0.97, 0.82, 0.29, 0.14], "other_optical_frequencies_cm-1": [101, 118, 118, 134, 163, 171, 184, 187, 197], "highest_polar_longitudinal_frequency_cm-1": 214}, "ground_state": {"method": "r²SCAN", "program": "dft", "energy_above_hull_meV_per_atom": 0, "magnetic_order": "none"}, "notes_on_the_results": {"notes": ["The k-mesh may be coarse for the vibrations. It wasn't refined further, since a small error in their forces would change the static permittivity by under 4%.", "The least direct gap is only 0.53 eV in r²SCAN, whose gaps are usually too narrow, so the electronic permittivity and the figures that grow with it may be too large. In our tests r²SCAN's ε∞ was 7% above measurement in GaAs, but 29% in Cu₂O, whose band edge has d states.", "Of the 3.95 that the ions add to the mean permittivity, 0.97 comes from the vibration at 186 cm⁻¹ (kinetic energy 31% Ga, 28% Pd, 28% Hf and 13% Sb), 0.82 from that at 195 cm⁻¹ (54% Pd, 24% Sb, 11% Hf and 10% Ga) and 0.54 from that at 185 cm⁻¹ (58% Ga and 42% Pd). The lowest vibration that adds 0.1 or more is at 157 cm⁻¹ (44% Ga, 40% Hf and 13% Sb), and adds 0.37. The polar vibrations' mean frequency, weighted by what each adds and taken over inverse squares, is 179 cm⁻¹. That leaves out those under 126 cm⁻¹, which together add only 0.09.", "The lowest optical vibration's kinetic energy is 81% Hf and 15% Pd, and the highest one's 49% Pd, 34% Sb and 17% Hf."], "on_the_method": {"known_error": "In our tests against measurements, in r²SCAN, electronic permittivities over 5, in transition metals' compounds, were typically 16% too high (12 crystals), and static ones from 20 to 40 were 16% off (20, mostly measured at room temperature)."}}, "run_times": {"this_property": ["r²SCAN DFPT Γ-point phonons, permittivity and Born charges with their ground state (12 atoms, 147 k-points, 9×9×9 k-mesh for the density and further k-points of its own for the field's response): 4.3 min on 16 vCPUs (Intel Xeon)."]}}